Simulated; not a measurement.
{"formula": "Bi2NiMnO6", "space_group": "C2/c", "property": "dielectric response", "method": {"name": "r²SCAN+U (U = 2.4 eV on Ni and 1.7 eV on Mn) finite displacements for the vibrations and the Born charges, by forces and Berry phases, and PBEsol+U (U = 3.9 eV on Mn and 6.2 eV on Ni) perturbation theory for the electronic permittivity, at 0 K, in its magnetic order and averaged over that order's domains", "program": "dft", "known_error": "In our tests on magnetic insulators, nearly all with a U, PBEsol's electronic permittivity on its own structures was typically 17% above the measured one (17 crystals, whose mean errors ran from 5 to 40%), and in CrN, where it stood in as it does here, both permittivities were about 35% above those of one measured film."}, "notes": ["The indices and the reflectance, at normal incidence, hold well below the gap and above the vibrations, and the polarisability is by Clausius and Mossotti's relation. A single permittivity is a mean over directions, and the single index and the reflectance follow from the mean electronic permittivity. The principal indices are listed lowest first, and the birefringence is their spread.", "Tensors have x along a and y in the plane of a and b, and a Born tensor is that of the atom at its site's listed position, with a row for each direction of the field. An element's sites are numbered in the structure's order.", "The listed frequencies are harmonic, at Γ and transverse, with each degenerate set given once. Stability away from Γ wasn't calculated.", "The values leave out spin–orbit coupling.", "The remaining notes are on the crystal's structure and ground state.", "In our tests on oxides, the gap in r²SCAN with a U missed measured ones by 0.5 eV on average, and was about as often too wide as too narrow.", "r²SCAN+U can choose the wrong magnetic order, or give one to a crystal that really has none."], "caution": "Some of these results are doubtful; see the notes after them.", "values": {"static_permittivity": 48.0, "electronic_permittivity": 8.65, "ionic_permittivity": 39.4, "refractive_index": 2.94, "principal_refractive_indices": [2.873, 2.963, 2.986], "birefringence": 0.113, "reflectance_below_the_gap": 0.243, "electronic_polarisability_Å3_per_formula_unit": 20.1, "static_permittivity_tensor": [[46.4, 0, -1.1], [0, 56.4, 0], [-1.1, 0, 41.3]], "electronic_permittivity_tensor": [[8.26, 0, -0.05], [0, 8.78, 0], [-0.05, 0, 8.91]], "born_charges_e": [{"site": "Bi", "mean": 4.78, "tensor": [[4.6, 0.25, 0.29], [0.27, 4.72, -0.28], [-0.14, -0.04, 5.01]]}, {"site": "Ni", "mean": 2.55, "tensor": [[2.62, 0, 0.03], [0, 2.38, 0], [0.19, 0, 2.64]]}, {"site": "Mn", "mean": 4.09, "tensor": [[3.57, 0.77, -0.54], [0.92, 4.48, 0.08], [-0.02, 0.44, 4.23]]}, {"site": "O1", "mean": -2.65, "tensor": [[-3.3, -0.12, -0.03], [-0.34, -2.36, 0.31], [0.17, 0.53, -2.29]]}, {"site": "O2", "mean": -2.81, "tensor": [[-2.0, -0.02, -0.13], [0.04, -2.69, -0.61], [-0.23, -0.21, -3.74]]}, {"site": "O3", "mean": -2.64, "tensor": [[-2.39, 0.08, 0.13], [-0.04, -3.1, -0.39], [0.12, -0.54, -2.42]]}], "infrared_active_frequencies_cm-1": [64, 72, 87, 91, 93, 136, 180, 218, 231, 247, 265, 280, 290, 297, 315, 329, 370, 377, 397, 404, 404, 418, 469, 470, 485, 488, 543, 546, 555, 639], "permittivity_that_each_adds": [6.6, 3.97, 1.67, 8.73, 4.15, 4.57, 0.28, 0.06, 0.41, 1.63, 1.33, 1.15, 0.15, 0.02, 0.11, 0.13, 0.02, 0.3, 0.27, 1.01, 0.19, 1.01, 0.06, 0.32, 0.33, 0.32, 0.33, 0.2, 0.08, 0.0], "other_optical_frequencies_cm-1": [62, 76, 98, 102, 103, 107, 144, 199, 221, 230, 231, 269, 279, 320, 339, 357, 361, 401, 417, 445, 477, 484, 512, 519, 536, 625, 632], "highest_polar_longitudinal_frequency_cm-1": 639}, "structure": {"cell": {"a": 9.479, "b": 5.432, "c": 9.583, "beta": 107.8}, "sites": [["Bi", "8f", 0.1324, 0.2206, 0.6248], ["Ni", "4e", 0, 0.2379, 0.25], ["Mn", "4c", 0.25, 0.25, 0], ["O", "8f", 0.0912, 0.1938, 0.0819], ["O", "8f", 0.1512, 0.0382, 0.8426], ["O", "8f", 0.1604, 0.4648, 0.3862]], "relaxed_in": "r²SCAN+U (U = 2.4 eV on Ni and 1.7 eV on Mn)", "starting_structure": "a calculated one from the Materials Project"}, "ground_state": {"method": "r²SCAN+U", "program": "dft", "energy_above_hull_meV_per_atom": 15, "magnetic_order": "ferromagnetic"}, "notes_on_the_results": {"notes": ["Perturbation theory here doesn't take r²SCAN with spin, so the electronic permittivity is PBEsol+U's, on the same structure. HSE06 gave no electronic permittivity. The response to a field didn't converge with the k-points of our usual mesh, and no finer one was run. So PBEsol stood in for HSE06, with a U of 3.9 eV on Mn and 6.2 eV on Ni. In our tests PBEsol+U's value was 8 to 34% above HSE06's in seven magnets, and 81% in one with a narrow gap, so it doesn't compare well with another crystal's in HSE06.", "Of the 39.4 that the ions add to the mean permittivity, 8.73 comes from the vibration at 91 cm⁻¹ (kinetic energy 52% O, 23% Bi and 18% Mn), 6.60 from that at 64 cm⁻¹ (86% Bi and 10% O) and 4.57 from that at 136 cm⁻¹ (39% Bi, 28% O, 18% Mn and 16% Ni). The polar vibrations' mean frequency, weighted by what each adds and taken over inverse squares, is 94 cm⁻¹.", "The lowest optical vibration's kinetic energy is 85% Bi, and the highest one's 84% O and 15% Mn.", "With so narrow a gap the electronic permittivity can be far off.", "The structure's symmetry forbids piezoelectricity.", "For comparison, the crystal was relaxed again and calculated wholly in PBEsol, with a U of 3.9 eV on Mn and 6.2 eV on Ni. Its volume there is 0.9% smaller. That gives a mean electronic permittivity of 8.79 and a static one of 49.2, with the lowest vibration at 64 cm⁻¹. That relaxation, and any run in PBEsol with phonons or Berry phases, count in this record's times, but not in its values.", "The remaining notes are on the crystal's structure and ground state.", "The crystal's relaxation began in space group C2 with 20 atoms in the primitive cell, and ended within 0.03 Å of the higher symmetry of space group C2/c.", "The gap depends on the magnetic order: on the k-points of the final runs in r²SCAN+U, an order with opposed spins at +13.3 meV per Ni or Mn atom has a gap about 0.3 eV wider than the given order's."]}, "run_times": {"this_property": ["r²SCAN+U finite-difference Γ-point phonons with their ground state (20 atoms, 96 k-points, spin-polarised): 39 min on 16 vCPUs (AMD EPYC).", "r²SCAN+U single point with Berry-phase polarisation, 61 runs (20 atoms, 196 k-points, spin-polarised): 2.2 to 6.0 min each on 16 vCPUs, summing to 4.0 h.", "HSE06 single point (20 atoms, 32 k-points, spin-polarised): 95 s on 16 vCPUs (AMD EPYC).", "HSE06 DFPT permittivity and Born charges with their ground state (20 atoms, 32 k-points, spin-polarised): 49 min on 32 vCPUs (AMD EPYC).", "PBEsol+U single point (20 atoms, 48 k-points, spin-polarised): 29 s on 4 vCPUs (AMD EPYC).", "PBEsol+U single point, 2 runs (20 atoms, 192 k-points, spin-polarised): 16 to 29 s each on 16 vCPUs (AMD EPYC).", "PBEsol+U single point with band energies, 4 runs (20 atoms, 192 k-points, spin-polarised): from 20 s (bands at 29 k-points) to 68 s (bands at 163 k-points) on 16 vCPUs (AMD EPYC), summing to 2.6 min.", "PBEsol+U DFPT permittivity and Born charges with their ground state (20 atoms, 96 k-points, 640-point k-mesh for the field's response in a reduced basis, spin-polarised): 15 min on 32 vCPUs (Intel Xeon).", "PBEsol+U relaxation (20 atoms, 48 k-points, spin-polarised, 9 steps): 34 s on 16 vCPUs (AMD EPYC).", "PBEsol+U DFPT Γ-point phonons, permittivity and Born charges with their ground state (20 atoms, 96 k-points, 640-point k-mesh for the field's response in a reduced basis, spin-polarised): 38 min on 32 vCPUs (Intel Xeon).", "Together these used 129 vCPU-hours."]}}